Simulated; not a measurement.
{"what": "the F 1s, Hf 4f and O 1s XPS lines at a defect", "defect": "a dangling bond on O, backed by one Hf", "passivant": "F in place of the O", "place": "2.0 Å into the amorphous HfO₂ from interface 1, monolayer WS₂ under amorphous HfO₂", "stack": "amorphous HfO₂ on monolayer WS₂", "model": "The clean cell has 198 atoms and is 12.7 × 11.0 Å in the plane. It repeats 6 Å of monolayer WS₂ and 13 Å of amorphous HfO₂, with no vacuum. The periodic stack alternates unstrained monolayer WS₂ with amorphous HfO₂, whose outermost O atoms are 11 Å apart, across van der Waals gaps. One S atom has a weak bond of 2.9 Å to an exposed Hf. The oxide's faces have 2.9 hydroxyl groups per nm². The oxide was melted and quenched alone, between flat walls, on the learned potential NEP89, and then annealed on the learned potential PET-MAD, while a restraint kept the film from polarising along the normal. This one was chosen from 8 that r²SCAN+rVV10 relaxed, by their energies, gaps, built-in fields and odd coordinations. It was made with Mo, of which W then replaced all. r²SCAN+rVV10 aged it by keeping whichever of 294 local disturbances lowered it without ordering the glass further, and relaxed its atoms and its period. It is one model of many possible local structures.", "method": "XPS binding energies by ΔSCF in VASP 6.6.1, with plane waves to 420 eV and PAW potentials, in the screened hybrid HSE06, the meta-GGA r²SCAN and the GGA PBEsol, each self-consistent. A binding energy is the total energy with one core electron taken from one atom, less the ground state's, with the atoms held. The valence electrons relax about the hole. The hole is spherical and has no spin, and the other core electrons are frozen, so there are no multiplets, spin–orbit splittings, satellites or widths. The structures were relaxed beforehand in our DFT code's HSE06 with D3(BJ). The runs have the one k-point (¼, ¼, ¼). The electron leaves the cell, and the hole's periodic images are removed by this study's own solution of Komsa and Pasquarello's model, with the layers' calculated optical permittivities. That leaves a lone hole at its nearest interface, with the thick layer on each side going on for ever, and with any layer of under 8.5 Å between them as it is. No layer has free carriers. That model has 0.9 Å of vacuum on each side of the monolayer, which best fitted the calculated potential about holes in such stacks. The defect has the lowest form that a search found near its site, from starts that were built by rule or proposed by learned potentials. It's named as it was built, and its bonds show what it became. Only a few of the added and near atoms have a hole. Most near ones were picked for a bond to an added atom or for the largest change of their potential in our DFT code, so they aren't typical. Each charge has the spin that a search for lower electronic states found in our DFT code, and keeps it with the hole. Of the charges that stayed at the defect, those given are up to three that HSE06 has lowest as the Fermi level crosses the gap of monolayer WS₂, with the one at its top, and the neutral one of a bare O vacancy. None under −4 was tried, and those over +4 only for some impurities and added protons. The defect's own images are removed by that model too, with static permittivities, and its cell is lined up with the clean stack at the far atoms. The PAW files are F, H, Hf_sv_GW, O, S_GW and W_sv_GW. VASP's warning from BRMIX comes once, as a charged cell's run starts from neutral atoms' densities, and is harmless there. Where mixing didn't settle, a run went on by direct minimisation, and any error from FEXCP is that first try's.", "known_errors": "Against measurements, this study's HSE06 values (r²SCAN's at metals) were off on average by 0.32 eV (28.4%) in 55 shifts of atoms at interfaces or defects (with the right sign in 50 of the 51 of 0.3 eV or more), 0.33 eV (12.1%) in 16 shifts between layers (with the right sign in 16 of the 16 of 0.3 eV or more) and 0.42 eV (42% of a typical shift of 1 eV) in 38 lines counted from another element's or from a metal's Fermi level. Our marks are 25% with nine right signs in ten for each of the first two groups, and 0.5 eV for the third. By those, the first misses. Without GeO₂'s values, whose miss led us to change Ge's PAW file, the first group was 0.29 eV (26.6%) off, and the first misses. 49 more measured values have no calculated one. A measured peak's assignment to a bonding is itself often inferred, and some were measured on another shell, as Ga's and Ge's 3d. Of the shifts in the first two groups, O's 12 were 0.50 eV (32.1%) off. As a test of the frozen core, HSE06's shifts between gas molecules were set against all-electron ΔSCF in PySCF: F 1s was, on average over 9 shifts, 0.05 eV (3%) off, mostly too large; Hf 4f was, on average over 3 shifts, 0.29 eV (21%) too large; O 1s was, on average over 15 shifts, 0.02 eV (1%) off. In r²SCAN, a cell of twice the area moved six shifts in three clean stacks by up to 0.04 eV (4% of a shift of 1 eV), and a 4 × 4 mesh of k-points by up to 0.01. A shift between two layers includes this model's interface dipole. Its error can only be judged from the band offsets, which have the functional's own error too. Over this study's defects the size checks average 0.02, 0.03 and 0.07 eV at charges 0, ±1 and ±2 (about 9, 3 and 6% of the initial-state changes), though far-reaching forms have none. At ±3 and ±4, where few have one, the correction for the defect's images averages 0.4 eV (25%). No higher charge has one, so those are the least sure. ", "conventions": "A shift is positive where the binding energy is higher, and counts from a layer's mean line in the clean stack: Hf 4f and O 1s from that of the amorphous HfO₂. A mean line is that of the layer's regular inner atoms, with their mean initial state and the mean screening of up to three of them. A shift's initial-state part is that of the core's Kohn–Sham level in the ground state, and its final-state part is the rest, which comes from how the hole is screened. Each binding energy is calculated as a difference from the same line in a gas, and put on an absolute scale by the measured F 1s at 694.23 eV in HF (as given in Huang, J. Chem. Theory Comput., 20, 7990, 2024) and O 1s at 539.9 eV in H₂O (as given in Huang, J. Chem. Theory Comput., 20, 7990, 2024). A shift uses no measured value. The valence edge of monolayer WS₂ is the lone sheet's, at the layer's middle in the clean stack, in each functional's own bands, and a crystal's includes spin–orbit coupling. Its distance from this cell's last filled level is our DFT code's, with r²SCAN's for PBEsol. A measurement from the Fermi level is higher by that level's height over the edge. An IAO charge is an atom's charge in our DFT code's intrinsic atomic orbitals, in HSE06, without the hole. Atoms keep their numbers in the clean stack. A depth counts from the plane that divides two layers, which an interface's own atoms can lie on either side of. Interface 1 is monolayer WS₂ under amorphous HfO₂. Interface 2 is monolayer WS₂ over amorphous HfO₂. Added atoms follow the last. A change is an atom's binding energy with the defect, less its own in the clean stack. Places in Å count from the defect's centre, with z across the layers.", "mean_lines_of_the_clean_stack": [{"line": "Hf 4f", "layer": "amorphous HfO₂", "inner_atoms": 26, "of_which_a_hole_counts_in_the_mean": 3, "shift_eV": "the zero", "Hf 4f binding energy from the valence edge of monolayer WS₂, less that of gaseous HfF₄ from the vacuum, eV": {"HSE06": -10.35, "r²SCAN": -10.0, "PBEsol": -9.82}, "standard_deviation_of_their_initial_state_shifts_in_PBEsol_eV": 0.25, "slope_of_the_layer's_initial_state_shifts_along_z_in_PBEsol_eV_per_nm": 0.07, "part of the line that is screening by the other layers, in the continuum model, eV": 0.0}, {"line": "O 1s", "layer": "amorphous HfO₂", "inner_atoms": 63, "of_which_a_hole_counts_in_the_mean": 3, "shift_eV": "the zero", "O 1s binding energy from the valence edge of monolayer WS₂, eV": {"HSE06": 528.76, "r²SCAN": 529.04, "PBEsol": 529.35}, "standard_deviation_of_their_initial_state_shifts_in_PBEsol_eV": 0.26, "slope_of_the_layer's_initial_state_shifts_along_z_in_PBEsol_eV_per_nm": 0.07, "part of the line that is screening by the other layers, in the continuum model, eV": 0.0}], "the_same_atoms_in_the_clean_stack": [{"atom": "Hf79", "place": "3.1 Å into the amorphous HfO₂ from interface 1", "bonds_angstrom": {"O121": 1.925, "O167": 2.008, "O170": 2.11, "O100": 2.124, "O141": 2.19, "O169": 2.514, "O120": 2.705}, "iao_charge": 1.58, "Hf 4f shift, eV": {"HSE06": -0.02, "r²SCAN": -0.04, "PBEsol": -0.04}, "parts_of_PBEsol's_shift_eV": {"initial_state": -0.15, "final_state": 0.11}}, {"atom": "O183", "place": "1.7 Å into the amorphous HfO₂ from interface 1", "bonds_angstrom": {"Hf77": 1.988, "Hf53": 1.999}, "bond_angles_degrees": [136], "iao_charge": -0.79, "O 1s shift, eV": {"HSE06": -0.48, "r²SCAN": -0.44, "PBEsol": -0.43}, "parts_of_PBEsol's_shift_eV": {"initial_state": -0.31, "final_state": -0.12}}], "with_the_defect": [{"charge": "0", "net_spin_moment_mu_B": 0, "Fermi levels at which our DFT code's HSE06 has it lowest of the charges that stayed at the defect, in eV over the valence edge of monolayer WS₂ where that layer comes nearest, in a gap of 2.07 eV": [0.0, 2.07], "place": "1.5 Å into the amorphous HfO₂ from interface 1", "new_bonds_angstrom": {"Hf79–F199": 1.91}, "atoms_with_a_hole": [{"atom": "F199", "which": "added", "place": "1.5 Å into the amorphous HfO₂ from interface 1", "bonds_angstrom": {"Hf79": 1.912}, "iao_charge": -0.5, "F 1s binding energy from the valence edge of monolayer WS₂, eV": {"HSE06": 682.49, "r²SCAN": 682.84, "PBEsol": 683.02}}, {"atom": "Hf79", "which": "bonded to the added F", "place": "3.2 Å into the amorphous HfO₂ from interface 1", "bonds_angstrom": {"F199": 1.912, "O167": 1.996, "O170": 2.112, "O100": 2.113, "O141": 2.175, "O169": 2.395, "O120": 2.704}, "iao_charge": 1.64, "Hf 4f shift, eV": {"HSE06": 0.33, "r²SCAN": 0.3, "PBEsol": 0.27}, "parts_of_PBEsol's_shift_eV": {"initial_state": 0.11, "final_state": 0.16}, "change_eV": {"HSE06": 0.35, "r²SCAN": 0.33, "PBEsol": 0.31}, "parts_of_PBEsol's_change_eV": {"initial_state": 0.26, "final_state": 0.05}}, {"atom": "O183", "which": "3.0 Å from the defect's centre", "place": "1.7 Å into the amorphous HfO₂ from interface 1", "bonds_angstrom": {"Hf53": 1.959, "Hf77": 1.963}, "bond_angles_degrees": [138], "iao_charge": -0.74, "O 1s shift, eV": {"HSE06": -0.71, "r²SCAN": -0.66, "PBEsol": -0.67}, "parts_of_PBEsol's_shift_eV": {"initial_state": -0.56, "final_state": -0.11}, "change_eV": {"HSE06": -0.23, "r²SCAN": -0.23, "PBEsol": -0.23}, "parts_of_PBEsol's_change_eV": {"initial_state": -0.25, "final_state": 0.02}}], "near_atoms_angstrom": {"F199": [0.0, 0.0, 0.0], "Hf79": [0.46, 0.69, 1.72], "O170": [0.79, 2.6, 0.88], "O120": [0.71, -1.99, 1.97], "O167": [2.34, 0.04, 1.82], "O183": [-1.49, -2.57, 0.21], "O141": [-1.47, 1.68, 1.98], "O138": [-3.12, 0.24, 0.04], "S36": [0.85, 0.45, -3.0], "O100": [-0.27, -0.16, 3.51], "Hf77": [-3.16, -1.65, 0.68], "H191": [2.24, -2.98, -0.46], "S24": [-2.32, 0.45, -2.98], "S21": [-0.73, -2.29, -2.99], "Hf53": [-0.2, -3.77, 1.05], "Hf59": [2.84, -1.99, 2.0], "O168": [-3.04, -0.85, 2.58]}, "PBEsol's initial-state changes of the near atoms' lines, with no hole, eV": {"Hf79 4f": 0.26, "O170 1s": -0.01, "O120 1s": 0.0, "O167 1s": 0.07, "O183 1s": -0.25, "O141 1s": 0.01, "O138 1s": -0.02, "S36 2p": 0.01, "O100 1s": 0.02, "Hf77 4f": -0.09, "S24 2p": -0.01, "S21 2p": -0.02, "Hf53 4f": -0.11, "Hf59 4f": 0.01, "O168 1s": -0.01}}], "agreement_of_the_functionals_on_the_changes": {"margin": 0.1, "all methods": {"on_each_atom's_sign": {"agree": 2, "disagree": 0}, "on_each_pair's_order": {"agree": 1, "disagree": 0}}, "r²SCAN against HSE06": {"on_each_atom's_sign": {"agree": 2, "disagree": 0}, "on_each_pair's_order": {"agree": 1, "disagree": 0}, "mean_difference": -0.01, "mean_absolute_difference_as_percent_of_the_mean_size": 3.4, "mean_absolute_difference_in_changes_between_atoms_as_percent_of_their_mean_size": 3.4}, "PBEsol against HSE06": {"on_each_atom's_sign": {"agree": 2, "disagree": 0}, "on_each_pair's_order": {"agree": 1, "disagree": 0}, "mean_difference": -0.02, "mean_absolute_difference_as_percent_of_the_mean_size": 6.9, "mean_absolute_difference_in_changes_between_atoms_as_percent_of_their_mean_size": 6.9}}, "median minutes for one hole on 32 CPUs, with each functional starting from the last one's orbitals": {"PBEsol": 5.2, "r²SCAN": 4.9, "HSE06": 27.2}, "run_times": ["single points of the ground state in VASP, in PBEsol, then r²SCAN, then HSE06, 2 runs (197 to 198 atoms): 1,832 to 2,594 s each on 32 vCPUs (AMD EPYC, Intel Xeon).", "single points with a core hole in VASP, in PBEsol, then r²SCAN, then HSE06, 11 runs (197 to 198 atoms): 1,378 to 3,169 s each on 32 vCPUs (AMD EPYC, Intel Xeon)."]}